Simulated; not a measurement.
{"formula": "VPS4", "space_group": "C2/m", "property": "refractive index and optical absorption", "method": {"name": "r²SCAN+rVV10 by independent particles, moved to HSE06's gap, without excitons, local fields, phonons or spin–orbit coupling", "program": "dft", "known_error": "We have no test on magnets, and in our tests on 54 other crystals with direct gaps over 1.2 eV, it missed the refractive index measured below the gap by 3% on average."}, "notes": ["HSE06 can open a false gap in a magnetic chalcogenide, pnictide or intermetallic compound of V, Cr, Fe, Co or Ni that is really a metal, or make a real gap far too wide: in one of our tests three times the measured one.", "The onsets share the error of HSE06's gap. In our tests on 44 magnetic insulators of 3d metals, HSE06 missed the measured gap, mostly an edge of absorption, by 0.7 eV on average, and was usually too wide.", "The remaining notes are on the crystal's structure and ground state.", "Without a U, the gap in r²SCAN+rVV10 of a compound with moments on an open d shell can be several times too narrow.", "r²SCAN+rVV10 can choose the wrong magnetic order, or give one to a crystal that really has none."], "caution": "Some of these results are doubtful; see the notes after them.", "values": {"refractive_index_at_long_wavelengths": 2.6, "electronic_permittivity": 6.77, "refractive_index_at_589_nm": 2.89, "refractive_index_at_589_nm_by_polarisation": {"at 31° from c": 2.57, "along b": 2.91, "at 29° from a": 3.21}, "birefringence_at_long_wavelengths": 0.479, "birefringence_at_589_nm": 0.642, "abbe_number": null, "onset_of_direct_absorption_at_1_per_μm_eV": 1.94, "onset_above_band_gap_eV": 0.06, "onset_of_direct_absorption_at_10_per_μm_eV": 1.99, "direct_absorption_at_589_nm_per_μm": 11, "efficiency_of_an_ideal_solar_cell_0.5_μm_thick_by_direct_absorption_percent": 21.2}, "structure": {"cell": {"a": 10.899, "b": 7.277, "c": 6.225, "beta": 91.45}, "sites": [["V", "4g", 0, 0.247, 0], ["P", "4i", 0.3013, 0, 0.1685], ["S", "4i", 0.1098, 0, 0.1981], ["S", "4i", 0.3671, 0, 0.8604], ["S", "8j", 0.1313, 0.2646, 0.699]], "relaxed_in": "r²SCAN+rVV10", "starting_structure": "a calculated one from the Open Quantum Materials Database"}, "ground_state": {"method": "r²SCAN+rVV10", "program": "dft", "energy_above_hull_meV_per_atom": 0, "magnetic_order": "antiferromagnetic"}, "notes_on_the_results": {"notes": ["Every transition is moved up by 1.31 eV, which makes the least direct gap 1.94 eV, as in HSE06. The band gap in HSE06 is 1.88 eV, and without phonons nothing is absorbed between the two.", "The transition across r²SCAN+rVV10's least direct gap is forbidden or nearly so: its Kane energy 2|p|²/m is under 0.01 eV. The first transition at that point whose mean Kane energy is 1 eV or more lies 2.20 eV higher. But absorption is strong just above that gap, so the transition across the least direct gap doesn't describe the edge.", "The polarisations' onsets lie close together: their spread, from where one reaches 1 per μm to where all do, is 0.05 eV.", "Up to 9 eV, the mean ε₂, smoothed, has peaks of 3.7 at 2.1 eV, 3.5 at 3.2 eV, 7.2 at 5.6 eV and 8.1 at 6.7 eV.", "Light of 589 nm lies above the direct gap, so the index there is the real part of a complex one, which we haven't tested and which can change fast with the wavelength. The mean index doesn't rise from 656 nm to 486, where it is 3.09 and 2.61, so it has no Abbe number.", "Sunlight (AM1.5G) offers 17.4 mA/cm² above the band gap of 1.88 eV, of which a film 500 nm thick on a mirror, with no reflection at its front, absorbs 14.6 by direct transitions. With only the radiative loss of a perfect absorber with that gap, a film's efficiency would be 21.2%. That is as uncertain as the absorption near the edge.", "The shift exceeds the gap that it corrects, so the strength of the absorption near the edge is uncertain. Where that absorption is strong, the index is uncertain too, even at long wavelengths. In a magnet one shift for all transitions is crude, and those within an ion's own shell, which colour many such crystals, are missing. Local fields would lower the index and the absorption most for light polarised perpendicular to its layers. In our tests on four layered semiconductors, that index less the one within the layers was 0.2 to 0.6 too high, so a large birefringence may be half the real one, and a small one many times too small or of the wrong sign."]}, "run_times": {"this_property": ["HSE06 single point with band energies (24 atoms, 18 k-points, bands at 6 k-points, spin-polarised): 92 s on 16 vCPUs (AMD EPYC).", "r²SCAN+rVV10 single point with independent-particle optics, 2 runs (24 atoms, 75 k-points, spin-polarised): 75 s (1 k-point for the optics, 54 empty bands) and 25 min (114 empty bands) on 16 vCPUs (AMD EPYC).", "Together these used 7.5 vCPU-hours."]}}